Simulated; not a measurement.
{"formula": "HoAgPb", "space_group": "P6_3mc", "property": "orbital make-up of the electronic states", "method": {"name": "r²SCAN, with Löwdin's projections of the states", "program": "our DFT code", "known_error": "In our tests on 61 crystals, our DFT code and VASP agreed within 0.05 eV on a centre and 1 point on a share nine times in ten, but another choice of orbitals often changes a share by 10 to 60% of itself, and typically moves a centre by 0.1 eV, or by 0.3 for an early metal's d and 0.7 for a metal's p."}, "notes": ["Our DFT code projects the states on free atoms' orbitals, made orthogonal by Löwdin's method, and our own script averages over energy, so counts and shares are approximate.", "A shell's centre is the mean energy of the middle 80% of its filled states, over all its element's atoms, and its marks are the means around their 10% and 90% points. Its count includes its share of the bonds, so a formally empty shell has one too.", "Energies are from the Fermi level, and states are counted down to −12 eV, or −17 for Ho 5d, Pb 6s and Pb 6p. A shell may have gaps between its marks, so its centre is a mean and needn't be a level. Weight in a distant band can pull a mark far out, and the centre too.", "Densities of states are of both spins, and are converged to about 5%, except beside narrow peaks and in dips. Those at the Fermi level are averaged over about 0.1 eV, so beside a steep edge they take in its tail.", "The rest of the states lies in shells that aren't named, such as most elements' outer s, or in no orbital, as between the atoms. Most metals' empty p shells aren't projected on, so their neighbours' counts and shares take in part of that weight.", "The d shell of Ho is wide enough to take in part of the neighbours' states, so its weight in the filled states and at the Fermi level can be too high.", "These states are calculated without spin–orbit coupling, which would split Pb 6p.", "The remaining notes are on the crystal's structure and ground state.", "Ho is calculated as trivalent, with its 4f electrons held in the core, so their moment and levels are left out. Its PAW file is pslibrary's, regenerated with an added f projector that was set by agreement with VASP.", "The ground state's values with spin–orbit coupling are our DFT code's without it, plus the changes that VASP finds in r²SCAN, since our DFT code can't add it with our PAW files that hold 4f electrons in the core."], "caution": "The crystal's structure or ground state is in some doubt; see the notes after the results.", "values": {"filled_shells": {"Ho 5d": {"electrons_per_atom": 2.1, "centre_eV": -2.52, "lower_mark_eV": -7.5, "upper_mark_eV": -0.8}, "Ag 4d": {"electrons_per_atom": 9.7, "centre_eV": -5.59, "lower_mark_eV": -6.0, "upper_mark_eV": -4.9}, "Pb 6s": {"electrons_per_atom": 1.5, "centre_eV": -9.45, "lower_mark_eV": -10.1, "upper_mark_eV": -5.4}, "Pb 6p": {"electrons_per_atom": 3.3, "centre_eV": -2.66, "lower_mark_eV": -5.6, "upper_mark_eV": -1.1}}, "states_at_the_fermi_level_per_eV_per_atom": 0.13, "mean_states_per_eV_per_atom_in_ranges_from_the_fermi_level": {"−1.5 to 0 eV": 0.4, "−0.3 to 0 eV": 0.083, "0 to 0.3 eV": 0.22, "0 to 1.5 eV": 0.46}, "shares_at_the_fermi_level_percent": {"Ho 5d": 63, "Pb 6p": 20, "Ag 4d": 6, "Pb 6s": 1, "the rest": 10}, "states_at_the_fermi_level_per_eV_per_atom_of_its_element": {"Ho 5d": 0.24, "Ag 4d": 0.022, "Pb 6s": 0.005, "Pb 6p": 0.078}}, "structure": {"cell": {"a": 4.753, "c": 7.481}, "sites": [["Ho", "2a", 0, 0, 0], ["Ag", "2b", "1/3", "2/3", 0.1788], ["Pb", "2b", "1/3", "2/3", 0.7802]], "relaxed_in": "r²SCAN", "starting_structure": "a calculated one from the Materials Project"}, "ground_state": {"method": "r²SCAN", "program": "our DFT code", "energy_above_hull_meV_per_atom": 0, "magnetic_order_without_4f_moments": "none"}, "notes_on_the_results": {"notes": ["Within 1.5 eV of the Fermi level the density of states, per eV and atom and averaged over about 0.1 eV, is highest (0.98) at the lower end of that range. Within 1.5 eV of the Fermi level it is lowest (0.074) at −0.20 eV.", "The remaining notes are on the crystal's structure and ground state.", "Learned potentials relaxed some other structures of this formula and put them higher, and DFT didn't calculate them, so one may still be lower."]}, "run_times": {"this_property": ["Our DFT code, r²SCAN single point with density of states (6 atoms, 405 k-points, 2,304-point k-mesh for the density of states): 55 s on 4 vCPUs (AMD EPYC)."]}}